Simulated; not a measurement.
{"formula": "RhSF", "space_group": "P3m1", "property": "point defect", "of": {"defect": "Rh vacancy"}, "method": {"name": "r²SCAN+rVV10 supercell at one k-point, searched from several starting structures in PBEsol, corrected for its size, and set against HSE06's band edges", "program": "VASP 6.6.1, with our DFT code for the band edges and the permittivity, our DFT code for the search for higher spins, and pydefect 0.10.1 for the correction"}, "notes": ["Charges from +1 to −3 were calculated, in a supercell of 54 atoms whose images lie 9.8 Å apart. There, at one mean-value k-point, away from Γ, VASP relaxed 29 defect structures with PBEsol, and then, with r²SCAN+rVV10, the best at each charge that the defect held. A relaxation stops, often at its first step in the second functional, once it is predicted to gain under 4 meV more in the first or 8 meV in the second, and that gain is counted. One that runs out of steps may have up to 50 meV left. The size correction (after Kumagai and Oba) uses a static permittivity of 5.0 to 17.5 by axis.", "F₂ is taken as no richer than at 1000 K and 1 bar, and all else is at 0 K.", "The remaining notes are on the crystal's structure and ground state.", "In our tests on compounds of Rh, Ir, Pd, Pt or Au with oxygen or a halogen, the gap in r²SCAN+rVV10 was typically 30 to 50% narrower than HSE06's, which may itself be too wide."], "caution": "Some of these results are doubtful; see the notes after them.", "values": {"host_band_gap_eV": 2.05, "stable_charges": null, "transition_levels": [{"charges": "+1/0", "above_valence_band_eV": null, "below_conduction_band_eV": null}, {"charges": "0/-1", "above_valence_band_eV": null, "below_conduction_band_eV": null}, {"charges": "-1/-2", "above_valence_band_eV": 1.95, "below_conduction_band_eV": 0.1}], "formation_energy_with_fermi_level_at_valence_band_top_eV": {"+1": null, "0": null, "-1": 3.04, "-2": 4.99, "-3": 7.17}, "formation_energy_with_fermi_level_in_mid_gap_eV": 2.02, "growth_for_these_energies": {"favours_the_defect": "most", "chemical_potentials_from_elements_at_0_K_eV": {"Rh": -1.06}, "in_equilibrium_with": ["solid Rh₂S₃ from the Materials Project", "solid SF₆ from the Materials Project"]}, "opposite_growth": {"chemical_potentials_from_elements_at_0_K_eV": {"Rh": 0.0}, "in_equilibrium_with": ["elemental Rh"], "adds_to_formation_energy_eV": 1.06}, "unpaired_electrons": {"+1": null, "0": null, "-1": 2, "-2": 1}}, "structure": {"cell": {"a": 3.276, "c": 4.817}, "sites": [["Rh", "1a", 0, 0, 0], ["S", "1b", "1/3", "2/3", 0.2467], ["F", "1c", "2/3", "1/3", 0.7524]], "relaxed_in": "r²SCAN+rVV10", "starting_structure": "a guess, made by putting other elements into another crystal's structure, and relaxing or resizing it with learned potentials"}, "ground_state": {"method": "r²SCAN+rVV10", "program": "our DFT code", "energy_above_hull_meV_per_atom": 0, "magnetic_order": "none"}, "notes_on_the_results": {"notes": ["Aligned by the mean electrostatic potential, HSE06's valence-band top lies 0.64 eV below r²SCAN+rVV10's, and its conduction-band bottom 0.24 eV above r²SCAN+rVV10's, whose gap is 1.17 eV with the supercell's settings. Unless it is said below, a deep level stays put while those edges move, so its depth changes by that edge's shift.", "At a charge of −2, with one unpaired electron and 61% of the atoms' spin on two S and one Rh, its 3 nearest S (at first 2.23 Å away) move by under 0.05 Å on average, and its 3 nearest F (at first 2.24 Å away) move about 0.2 Å outwards. At a charge of −1, with two unpaired electrons and 74% of the atoms' spin on three S and three Rh, its 3 nearest S (at first 2.23 Å away) move by under 0.05 Å on average, and its 3 nearest F (at first 2.24 Å away) move about 0.2 Å outwards. At a charge of 0, with three unpaired electrons, its 3 nearest S (at first 2.23 Å away) move by under 0.05 Å on average, and its 3 nearest F (at first 2.24 Å away) move about 0.2 Å outwards. At a charge of +1, its 3 nearest S (at first 2.23 Å away) move by under 0.05 Å on average, and its 3 nearest F (at first 2.24 Å away) move about 0.25 Å outwards.", "Where a closed shell's last filled and first empty orbitals lay close in energy and were at least partly localised, our DFT code relaxed it in r²SCAN+rVV10 both without spin and as a triplet. For the charge of +1, where they lay 0.21 eV apart, the triplet puts a hole into the valence band, and so isn't counted as a state of the defect; its total energy is 0.03 eV higher than the closed shell's. With the true, wider gap the defect might hold such a triplet, so the spin at +1 is unsure in r²SCAN+rVV10. For the charge of −3, where they lay 0.17 eV apart, the triplet puts an electron into the conduction band, and so isn't counted as a state of the defect; its total energy is 0.15 eV higher than the closed shell's. With the true, wider gap the defect might hold such a triplet, so the spin at −3 is unsure in r²SCAN+rVV10. No state with opposed spins and no net moment was sought.", "The following capture's numbers are only for information, and aren't settled, since the energy of one of its two charges isn't. At a charge of 0 the defect can capture an electron from the conduction-band bottom, which frees 1.07 eV. The atoms then move, by 1.5 amu^½ Å in mass-weighted distance, and give 0.17 eV to phonons, so the emission peaks at 0.89 eV. Of that relaxation, 0.08 eV is the correction for the cell's size, mostly for the ions' polarisation beyond it. The motion and its forces are only those within the cell. By the forces that set off that motion, the phonons' mean energy is 43 meV. That makes the band 0.20 eV wide at half its height in the cold, and 0.25 eV at 300 K. The classical barrier to capture and the Huang–Rhys factor are too sensitive to the small forces that were left on the initial structure to be given. Any error in HSE06's gap passes into these energies. Stiff modes rule the phonons' mean energy, so a Huang–Rhys factor made from it would be a lower bound. In our tests in GaN, this method's emission peaks were 0.15 to 0.9 eV too low.", "At a charge of −1 or above, the vacancy's holes can bond the anions around it in many ways. So further starting structures brought those anions together, or moved one towards the empty site. The most promising new structures, if any, were also relaxed in r²SCAN+rVV10, and count where it finds them clearly lower. A still lower one isn't ruled out. The spin isn't settled, since with one unpaired electron the charge of 0 lies only about 0.03 eV higher than with three. That near the conduction-band bottom, and at so high a charge, (−1/−2) may not lie in the gap at all, given the error of the correction for the cell's size. Not every starting structure settled in the search for a distortion that traps a hole at a charge of −3, so a lower state at a charge of −2 may have been missed.", "This method gives each carrier all of its band edge's move from r²SCAN to HSE06, or none of it, though a carrier may really take a part. Carriers that several atoms near the defect share are given none, which may leave the calculated state too low at a charge of +1 and 0. So the energy at a charge of +1 or 0 turns on that, and isn't settled. That leaves the list of stable charges and the levels (+1/0) and (0/−1) unsettled.", "The closed shell at a charge of −3 didn't come out stable, but may be, since in r²SCAN the size correction and the valence-band top's move to HSE06's come to over two thirds of its level's height.", "These numbers aren't settled, and are only for information. The charges that came out stable are +1, 0, −1 and −2. With the Fermi level at the valence-band top, the formation energy came out at 1.65 eV at a charge of +1 and 2.07 eV at 0. Counted from the valence-band top, the runs put the level (+1/0) at 0.41 eV and the level (0/−1) at 0.98 eV.", "At a charge of −3, where it isn't stable, the last carriers may be the band's own, which only so small a cell holds near the defect. The size correction reaches 2.0 eV, so the energy at a charge of −3 is less sure. The level (−1/−2) lies inside r²SCAN's own conduction band, and would leave the gap if it moved with that edge to HSE06's. Each charge's spin was chosen at a k-point that splits degenerate levels, and in PBEsol unless another came close there or a triplet was run as above, so a higher one may be the true one."], "on_the_method": {"known_error": "This sort of defect wasn't checked systematically, but donors' levels deeper than 0.1 eV were 0.4 eV from measured ones on average, and anion vacancies' 0.6 eV; formation energies were 0.5 eV off for Schottky and Frenkel pairs, nearly all in halides, and a like calculation of neutral oxygen vacancies was 0.8 eV off."}}, "run_times": {"this_property": ["Our DFT code, r²SCAN single point, 2 runs (3 atoms): 3 s (972 k-points) and 4 s (240 k-points) on 4 vCPUs.", "Our DFT code, r²SCAN single point with band energies, 3 runs (3 atoms, 240 k-points): from 3 s (bands at 17 k-points) to 6 s (bands at 193 k-points) on 4 vCPUs (AMD EPYC), summing to 13 s.", "Our DFT code, HSE06 single point with band energies (3 atoms, 384 k-points, bands at 3 k-points): 14 s on 16 vCPUs (Intel Xeon).", "Our DFT code, r²SCAN single point with band energies (3 atoms, 450 k-points, bands at 4 k-points): 7 s on 4 vCPUs (Intel Xeon).", "Our DFT code, r²SCAN DFPT Γ-point phonons, permittivity and Born charges with their ground state (3 atoms, 384 k-points, further k-points of its own for the field's response): 19 s on 4 vCPUs (Intel Xeon).", "pydefect, finite-size charge corrections, 34 runs: 2 to 3 s each on 4 vCPUs, summing to 69 s.", "Our DFT code, r²SCAN+rVV10 relaxation of a supercell's atoms, to compare its spins, 4 runs (53 atoms, 1 k-point): from 66 s (2 steps) to 6.2 min (spin-polarised, 4 steps) on 4 vCPUs (Intel Xeon), summing to 14 min.", "Its runs, timed or not, include those on the perfect crystal, and any on an element, but not those behind its hull of competing phases."]}}